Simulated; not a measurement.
{"formula": "LuPtP", "space_group": "P-6m2", "property": "band gap", "method": {"name": "HSE06, without phonons or spin–orbit coupling, but for the values that name the coupling", "program": "dft", "known_error": "In our tests HSE06 closed several narrow gaps, of up to 0.3 eV, and an optical one of 0.75 eV. A zero can also be false where the real crystal has a lower symmetry."}, "structure": {"cell": {"a": 4.068, "c": 3.803}, "sites": [["Lu", "1a", 0, 0, 0], ["Pt", "1d", "1/3", "2/3", 0.5], ["P", "1f", "2/3", "1/3", 0.5]], "relaxed_in": "r²SCAN", "starting_structure": "a calculated one from the Materials Project"}, "values": {"band_gap_eV": 0.0, "band_gap_with_spin_orbit_eV": 0.0}, "ground_state": {"method": "r²SCAN", "program": "dft", "energy_above_hull_meV_per_atom": 0, "band_gap_eV": 0.0, "band_gap_with_spin_orbit_eV": 0.0, "magnetic_order": "none"}, "notes_on_the_results": {"notes": ["When HSE06 is made self-consistent with spin–orbit coupling, there is still no gap."]}, "run_times": {"this_property": ["HSE06 single point with band energies (3 atoms, 7×7×7 k-mesh, bands at 6 k-points): 49 s on 16 vCPUs (AMD EPYC).", "r²SCAN+SOC single point with band energies (3 atoms, 576 k-points, with a search for the band edges over many further k-points): 9 s on 4 vCPUs (AMD EPYC).", "HSE06+SOC single point with band energies (3 atoms, 7×7×7 k-mesh, bands at 4 k-points): 2.2 min on 16 vCPUs (AMD EPYC).", "Together these used 49 vCPU-minutes."]}}